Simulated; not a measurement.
{"title": "H₂(g) + Cl* → H* + HCl(g), at a surface Al atom on AlN(11-20)", "sort": "exchange with a surface group", "process": "epitaxy on AlN from the vapour, or its doping, pretreatment or contamination", "equation": "H₂(g) + Cl* → H* + HCl(g)", "surface": "AlN(11-20): the unreconstructed a-plane. It is clean but for the reacting site. The site is two bonded surface atoms (Al and N), of which the first bears Cl and the second H. The step takes place at the first of those two atoms. In the equation, * marks a group on the surface.", "molecules": ["hydrogen"], "series": [{"series": "exchange with a surface group, as the reaction changes (crystal: AlN; face: (11-20); cover of the other sites: none; other atom's group: H; at a surface Al atom)", "what_changes": "the reaction", "here": "H₂(g) + Cl* → H* + HCl(g)"}, {"series": "exchange with a surface group, as the crystal changes (reaction: H₂(g) + Cl* → H* + HCl(g); face: (11-20); cover of the other sites: none; other atom's group: H)", "what_changes": "the crystal", "here": "AlN, at a surface Al atom"}, {"series": "exchange with a surface group, as the face changes (reaction: H₂(g) + Cl* → H* + HCl(g); crystal: AlN; cover of the other sites: none; other atom's group: H; at a surface Al atom)", "what_changes": "the face", "here": "(11-20)"}], "method": {"slab": "The slab has 5 atomic layers, and was built at the bulk's r²SCAN+rVV10 lattice constants. Its lowest layer is held, as is the underside's ending of H. The top's reconstruction and cover were chosen, and weren't tested against others. For this record DFT relaxed all but the 32 held atoms of the slab's 98 (Al₄₀N₄₀H₁₇Cl), in a periodic cell of 10.75 by 9.95 Å at 90° (1.07 nm²) that is 27.5 Å high. Any DFT that went into making the slab beforehand, as for its lattice constants, was done in our DFT code, another plane-wave PAW code.", "dft": "Plane-wave PAW DFT in VASP 6.6.1, with a cutoff of 500 eV, a 2×2 mesh of k-points shifted from Γ by 0.5 and 0.5 of a step, Gaussian smearing of 0.02 eV and a dipole correction. Each gas is one molecule in a box, at the same cutoff. The PAW datasets are VASP's Al, Cl_h, H_GW and N_GW_new, whose projectors are applied in real space on slabs. Structures were converged on r²SCAN+rVV10's own forces, to 0.03 eV/Å unless a doubt says otherwise, by our optimiser, in which a learned potential only chooses the next point. Each energy is then a single point from a fresh start, with its total moment held at a whole number. Where a closed shell on a slab had orbitals that polarise easily, or a narrow gap, a start with opposed moments was tried too, and a triplet if that won, if the gap was narrow or, in r²SCAN+rVV10, if one atom had filled and empty levels close together. A molecule with a small gap was tried at other total moments. Other methods began from r²SCAN+rVV10's moments, and on a slab kept an open shell's total. The lowest state is given, and that search can miss a lower one. The values in HSE06-D3(BJ), rev-vdW-DF2 and RPBE are such single points on r²SCAN+rVV10's structures, and not those methods' own minima or saddles. RPBE has no dispersion term, so can put a state that dispersion binds, as it does a large adsorbed molecule, far too high. Short launches in RPBE start each run, seed its spins, and print the charges of r²SCAN+rVV10's orbitals, which they then hold still. Their energies and forces, of which VASP can warn, aren't used.", "search": "Paths were searched with the potential PET-MAD (PET-MAD-S 1.6, learned from r²SCAN without spin), with D3(BJ) added. From 3 choices of reacting atoms it relaxed 80 poses with the bonds half made, tried to climb from 3 of them to saddles, and drove the bonds from 10 other starts, and found 10 paths, repeats included. A first search, which drew the gas to the group's own site, gave a higher path. This one drew it to the bare atoms beside that site. One of the lowest paths was then tried in DFT. A lower path, or another reaction altogether, may exist. Any barrier between the gas and the path's start wasn't searched for in DFT.", "zero_point_terms": "They are harmonic, from the vibrations of 11 atoms at and around the reacting bonds, with all the others held. Each is for r²SCAN+rVV10's own states, and needn't suit a method whose value is between others. DFT's are from central differences of 0.03 Å, which soften the turning of an X–H, so that a free H₂'s or HF's reads up to about 200i cm⁻¹. "}, "known_errors": ["This sort of step hasn't been checked against measurements. Where 17 of our saddles' energies from the gas were set against experiments, mostly for small molecules on silicon and metals, r²SCAN+rVV10 was off by 0.38 eV on average (70% of their mean size), and too low in 16. On the same structures the error was 0.30 eV (55%) in rev-vdW-DF2, 0.28 eV (51%) in RPBE. These checks, and any counts of repeated searches, are from calculations in our DFT code, another code. On our DFT code's structures for 81 cases, VASP's barriers and energies differed from that code's by a mean 0.016 eV in r²SCAN+rVV10 (1.4% of their mean size), by 0.009 eV or less in HSE06-D3(BJ) and RPBE (under 1%), and by 0.031 eV in rev-vdW-DF2 (3%). In the 38 quickest of 64 cases that were repeated whole, r²SCAN+rVV10's values differed by a median 0.013 eV (1%). But three of those searches ended with another path or site, and had values up to fourfold, or 1.5 eV, apart.", "In 94 random steps of this kind, a second search with two to four times the tries found a path more than 0.1 eV lower, or one with no barrier, in 6, where barriers averaged 1.0 eV. Six slower ones hadn't ended, and neither search can find a mechanism that wasn't among its routes.", "In our DFT code, a finer k-mesh moved barriers and reaction energies by under 0.01 eV on average (under 1%), and by 0.17 eV at most.", "Energies are electronic ones, extrapolated to no smearing, with no zero-point, thermal or entropy terms and no spin–orbit coupling. They hold for this slab and coverage, and the slab's size wasn't varied for this case."], "doubts": ["Some of these results are doubtful; see the notes after them."], "reacting_bonds": {"site_and_mechanism": "the molecule's H atom bonds to the surface group's Cl atom, and the rest of the molecule stays on the surface", "bonds_to_form": ["H100–Cl98"], "bonds_to_break": ["H99–H100"], "pairs_that_the_search_drew_together": ["H99–Al5"], "bonds_free_to_break_or_stay": ["Al10–Cl98"]}, "outcome": "No saddle was found. The atoms were dragged into the product's bonding, and fell out of it when they were let go. So as far as it was followed, the step needs only the rise to the products apart. The rest of the way to the gas wasn't calculated.", "values": [{"quantity": "rise with no saddle", "definition": "The energy of the products apart less that of the path's start. r²SCAN+rVV10 found no saddle on the way. The other methods didn't test for one.", "eV": {"r²SCAN+rVV10": 1.98, "HSE06-D3(BJ)": 1.96, "rev-vdW-DF2": 1.81, "RPBE": 1.4}, "agreement": "The slab's 3 methods with dispersion span 0.17 eV, or 9% of r²SCAN+rVV10's value.", "zero_point_term_to_add_eV": {"r²SCAN+rVV10": -0.05}}, {"quantity": "adsorption energy", "definition": "The energy of the path's start less that of the reactants apart. It's negative where the gas binds, before it reacts. Only places near the reacting sites were searched.", "eV": {"r²SCAN+rVV10": -0.32, "HSE06-D3(BJ)": -0.34, "rev-vdW-DF2": -0.25, "RPBE": -0.05}, "agreement": "The slab's 3 methods with dispersion agree on the sign, and span 0.09 eV, or 28% of r²SCAN+rVV10's value. RPBE, without dispersion, has the same sign as r²SCAN+rVV10.", "zero_point_term_to_add_eV": {"r²SCAN+rVV10": 0.12}}, {"quantity": "reaction energy", "definition": "The energy of the products apart less that of the reactants apart. It's negative where the step releases energy. The surface after was relaxed from this path's end, and may not be in its lowest form.", "eV": {"r²SCAN+rVV10": 1.66, "HSE06-D3(BJ)": 1.62, "rev-vdW-DF2": 1.56, "RPBE": 1.34}, "agreement": "The slab's 3 methods with dispersion agree on the sign, and span 0.10 eV, or 6% of r²SCAN+rVV10's value. RPBE, without dispersion, has the same sign as r²SCAN+rVV10.", "zero_point_term_to_add_eV": {"r²SCAN+rVV10": 0.07}}], "notes": ["A separate search over sites and conformers found no product of this equation alone that lies more than 0.05 eV below this path's.", "HSE06-D3(BJ)'s exact exchange is on VASP's coarser grid (PRECFOCK = Fast). "], "states": {"about": "All of these are r²SCAN+rVV10's, unless a key names another method. An atom's number is its place in the cell, and a bonded neighbour is any atom within about 1.3 times the sum of the covalent radii, which at a saddle can be a mere contact. Energies count from the surface before the step, with any arriving gas far away. Stiff vibrations are the harmonic ones above 1300 cm⁻¹, of the atoms around the reacting bonds alone. A slab's gap and edges are those of the whole thin slab at its k-points, surface states and underside included, so they aren't the material's own. Those points omit Γ, so they can overstate even the slab's gap, and serve only to compare states. Where a molecule has no bound empty level, its LUMO is a state of its box. The dipole is the whole cell's, and is positive where its positive end is on top. Bader's charges are from VASP's smooth valence density, in basins that critic2 found, and in tests lay up to 0.23 e from those of our DFT code (about 6% of Si's, and 10% of H's). ", "in_order": [{"state": "the surface before the step", "is": "a minimum", "lengths_Å": {"Al10–Cl98": 2.14}, "stiff_vibrations_per_cm": [3434], "bonded_neighbours_Å": {"Al5": "N4 1.76, N19 1.83, N7 1.85", "Al10": "N12 1.81, N24 1.91, N7 1.97, Cl98 2.14", "Cl98": "Al10 2.14"}, "bader_charges_e": {"Al5": 2.35, "Al10": 2.4, "Cl98": -0.84}, "gap_eV": {"r²SCAN+rVV10": 3.58, "HSE06-D3(BJ)": 4.35}, "band_edges_from_the_vacuum_eV": {"r²SCAN+rVV10": {"highest_filled": -6.22, "lowest_empty": -2.64}, "HSE06-D3(BJ)": {"highest_filled": -6.74, "lowest_empty": -2.39}}, "dipole_e_Å": 0.48}, {"state": "the arriving gas", "is": "a molecule of H₂", "lengths_Å": {"H99–H100": 0.74}, "stiff_vibrations_per_cm": [4395], "bonded_neighbours_Å": {"H99": "H100 0.74", "H100": "H99 0.74"}, "bader_charges_e": {"H99": 0.0, "H100": 0.0}, "homo_lumo_gap_eV": {"r²SCAN+rVV10": 10.86, "HSE06-D3(BJ)": 11.46}}, {"state": "the path's start", "is": "a minimum", "energy_eV": -0.32, "lengths_Å": {"H100–Cl98": 4.07, "H99–H100": 0.77, "H99–Al5": 2.12, "Al10–Cl98": 2.15}, "stiff_vibrations_per_cm": [3430, 4016], "bonded_neighbours_Å": {"Al5": "N4 1.77, N19 1.84, N7 1.86", "Al10": "N12 1.81, N24 1.91, N7 1.96, Cl98 2.15", "Cl98": "Al10 2.15", "H99": "H100 0.77", "H100": "H99 0.77"}, "bader_charges_e": {"Al5": 2.38, "Al10": 2.4, "Cl98": -0.84, "H99": 0.04, "H100": -0.06, "sum over the atoms from the gas": -0.03}, "gap_eV": {"r²SCAN+rVV10": 3.69, "HSE06-D3(BJ)": 4.47}, "dipole_e_Å": 0.58}, {"state": "the path's end", "is": "no minimum, but the point to which the atoms were dragged", "energy_eV": 0.48, "lengths_Å": {"H100–Cl98": 1.67, "H99–H100": 1.02, "H99–Al5": 1.82, "Al10–Cl98": 2.29}}, {"state": "the surface after the step", "is": "a minimum", "lengths_Å": {"H99–Al5": 1.59}, "stiff_vibrations_per_cm": [1876, 3438], "bonded_neighbours_Å": {"Al5": "H99 1.59, N4 1.85, N19 1.93, N7 1.95", "Al10": "N12 1.77, N24 1.82, N7 1.84", "H99": "Al5 1.59"}, "bader_charges_e": {"Al5": 2.35, "Al10": 2.35, "H99": -0.74}, "gap_eV": {"r²SCAN+rVV10": 3.66, "HSE06-D3(BJ)": 4.39}, "band_edges_from_the_vacuum_eV": {"r²SCAN+rVV10": {"highest_filled": -5.96, "lowest_empty": -2.3}, "HSE06-D3(BJ)": {"highest_filled": -6.44, "lowest_empty": -2.06}}, "dipole_e_Å": 0.67}, {"state": "the leaving gas", "is": "a molecule of HCl", "lengths_Å": {"H100–Cl98": 1.28}, "stiff_vibrations_per_cm": [2974], "bonded_neighbours_Å": {"Cl98": "H100 1.28", "H100": "Cl98 1.28"}, "bader_charges_e": {"Cl98": -0.3, "H100": 0.3}, "homo_lumo_gap_eV": {"r²SCAN+rVV10": 7.8, "HSE06-D3(BJ)": 8.31}}]}, "structures": {"about": "Positions in Å of the reacting groups and the atoms that hold them, with the vacuum along +z. The slab is periodic in its plane, so two bonded atoms may be printed a cell apart. The minima and saddles are r²SCAN+rVV10's.", "the path's start": "N4 6.26 1.84 13.45; Al5 4.62 2.50 13.35; N7 4.49 4.35 13.49; Al10 6.31 5.05 13.60; N12 6.24 6.86 13.45; N19 3.58 1.92 11.95; N24 7.14 4.39 12.01; Cl98 7.01 4.42 15.53; H99 3.14 1.99 14.77; H100 3.80 1.94 15.15", "the surface after the step": "N4 6.25 1.92 13.47; Al5 4.48 2.42 13.62; N7 4.49 4.36 13.49; Al10 6.18 5.07 13.30; N12 6.28 6.83 13.49; N19 3.58 1.92 11.98; N24 7.15 4.38 11.93; H99 3.69 2.15 14.98"}, "notes_on_the_results": {"doubts": ["The fragment ends on a neighbouring Al atom, and the group's own site is bare, so the reaction energy includes any difference between those sites."]}, "run_times": ["relaxations with the learned potential PET-MAD and D3(BJ) (98 atoms): 44 s on 8 vCPUs (AMD EPYC).", "search for the step's paths with the learned potential PET-MAD and D3(BJ), 3 runs (100 atoms): 397 to 3,256 s each on 16 vCPUs (AMD EPYC, Intel Xeon).", "r²SCAN+rVV10 relaxation in VASP, with the learned potential PET-MAD choosing the steps, 17 runs (98 to 100 atoms): 274 to 536 s each on 32 vCPUs (AMD EPYC, Intel Xeon).", "r²SCAN+rVV10 single point in VASP, after a rough start in RPBE, 21 runs (98 to 100 atoms): 220 to 428 s each on 32 vCPUs (AMD EPYC, Intel Xeon).", "r²SCAN+rVV10 relaxation of a molecule in VASP, with the learned potential PET-MAD choosing the steps, 4 runs (2 atoms): 58 to 72 s each on 8 vCPUs (AMD EPYC, Intel Xeon).", "r²SCAN+rVV10 single point of a molecule in VASP, after a rough start in RPBE, 4 runs (2 atoms): 83 to 116 s each on 8 vCPUs (AMD EPYC, Intel Xeon).", "r²SCAN+rVV10 search for saddles and their ends in VASP, with the learned potential PET-MAD choosing the steps, 3 runs (100 atoms): 6,067 to 45,304 s each on 32 vCPUs (AMD EPYC, Intel Xeon).", "search for the lowest product with the learned potential PET-MAD and D3(BJ), 2 runs (100 atoms): 99 to 209 s each on 16 vCPUs (AMD EPYC, Intel Xeon).", "rev-vdW-DF2 single point of a molecule in VASP, after a rough start in RPBE, 4 runs (2 atoms): 32 to 40 s each on 8 vCPUs (AMD EPYC).", "RPBE single point of a molecule in VASP, after a rough start in RPBE, 4 runs (2 atoms): 19 to 25 s each on 8 vCPUs (AMD EPYC).", "HSE06-D3(BJ) single point of a molecule in VASP, after a rough start in RPBE, 4 runs (2 atoms): 26 to 31 s each on 8 vCPUs (AMD EPYC).", "rev-vdW-DF2 single point in VASP, after a rough start in RPBE, 7 runs (98 to 100 atoms): 204 to 378 s each on 16 vCPUs (AMD EPYC, Intel Xeon).", "RPBE single point in VASP, after a rough start in RPBE, 7 runs (98 to 100 atoms): 160 to 274 s each on 16 vCPUs (AMD EPYC, Intel Xeon).", "HSE06-D3(BJ) single point in VASP, after a rough start in RPBE, 7 runs (98 to 100 atoms): 820 to 2,514 s each on 32 vCPUs (AMD EPYC, Intel Xeon).", "r²SCAN+rVV10 force constants by finite differences in VASP, 8 runs (98 to 100 atoms): 3,481 to 8,403 s each on 32 vCPUs (AMD EPYC, Intel Xeon).", "r²SCAN+rVV10 force constants by finite differences in VASP, 4 runs (2 atoms): 254 to 358 s each on 8 vCPUs (AMD EPYC)."]}